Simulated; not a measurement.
{"formula": "Li3BN2", "space_group": "I4_1/amd", "property": "spin–orbit splittings at the band edges", "method": {"name": "r²SCAN with spin–orbit coupling", "program": "dft", "known_error": "In our tests on 11 semiconductors with no atom heavier than tellurium, r²SCAN's split-off energies were typically 5% under the measured ones (in Carrier and Wei, arXiv:cond-mat/0403409), while its gaps are usually too narrow, and its spin splittings have had only one test against measurement (Sakano et al., arXiv:1205.3005)."}, "notes": ["The bands, and so the gap, were made self-consistent with spin–orbit coupling, with no atom moved.", "The crystal has an inversion, which with time reversal keeps every level twofold, so no band's spins are split.", "The remaining notes are on the crystal's structure and ground state.", "The gap in r²SCAN is typically 20 to 30% too narrow, by our tests."], "structure": {"origin_choice": 2, "cell": {"a": 6.57, "c": 10.261}, "sites": [["Li", "8e", 0, 0.25, 0.0001], ["Li", "16g", 0.2752, 0.5252, 0.875], ["B", "8e", 0, 0.25, 0.2278], ["N", "16h", 0, 0.0464, 0.2233]], "relaxed_in": "r²SCAN", "starting_structure": "a calculated one from the Materials Project"}, "values": {"r²SCAN_gap_without_the_coupling_eV": 3.85, "r²SCAN_gap_with_the_coupling_eV": 3.85, "valence_top_at": "Γ", "conduction_bottom_at": "Γ", "valence_spin_splitting_meV": 0, "valence_spin_splitting_coefficient_α_eV_Å": 0, "conduction_spin_splitting_meV": 0, "conduction_spin_splitting_coefficient_α_eV_Å": 0}, "ground_state": {"method": "r²SCAN", "program": "dft", "energy_above_hull_meV_per_atom": 0, "magnetic_order": "none"}, "notes_on_the_results": {"notes": ["Without the coupling, neither edge is a threefold level that lies clear of the other bands, so no split-off energy is given."]}, "run_times": {"this_property": ["r²SCAN+SOC single point with band energies (24 atoms, 75 k-points, with a search for the band edges over many further k-points): 14 s on 16 vCPUs (AMD EPYC)."]}}